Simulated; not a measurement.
{"formula": "SrZrO3", "space_group": "I4/mcm", "property": "point defect", "of": {"defect": "O vacancy", "site": ["O", "4a", 0, 0, 0.25]}, "method": {"name": "r²SCAN supercell at one k-point, searched from several starting structures in PBEsol, corrected for its size, and set against HSE06's band edges", "program": "VASP 6.6.1, with our DFT code for the band edges and the permittivity, and pydefect 0.10.1 for the correction", "known_error": "Seven anion vacancies' levels were 0.6 eV from measured ones on average; formation energies were 0.5 eV off for Schottky and Frenkel pairs, nearly all in halides, and a like calculation of neutral oxygen vacancies was 0.8 eV off."}, "notes": ["The remaining notes are on the crystal's structure and ground state.", "A real form can lie above another if it is made at high pressure or temperature. DFT can also misrank two forms, as r²SCAN puts rutile above anatase, and hcp Co above bcc.", "The gap in r²SCAN is typically 20 to 30% too narrow, by our tests."], "caution": "Some of these results are doubtful; see the notes after them.", "structure": {"cell": {"a": 5.771, "c": 8.358}, "sites": [["Sr", "4b", 0, 0.5, 0.25], ["Zr", "4c", 0, 0, 0], ["O", "4a", 0, 0, 0.25], ["O", "8h", 0.192, 0.692, 0]], "relaxed_in": "r²SCAN", "starting_structure": "a calculated one from the Materials Project"}, "values": {"host_band_gap_eV": 5.22, "stable_charges": [2, 1, 0], "further_charges_may_be_stable": true, "transition_levels": [{"charges": "+2/+1", "above_valence_band_eV": 3.68, "below_conduction_band_eV": 1.55}, {"charges": "+1/0", "above_valence_band_eV": 4.32, "below_conduction_band_eV": 0.91}], "formation_energy_with_fermi_level_at_valence_band_top_eV": {"+2": -6.95, "+1": -3.27, "0": 1.04}, "formation_energy_with_fermi_level_in_mid_gap_eV": -1.73, "growth_for_these_energies": {"favours_the_defect": "most", "chemical_potentials_from_elements_at_0_K_eV": {"O": -5.92}, "in_equilibrium_with": ["solid Sr₄Zr₃O₁₀ from the Materials Project", "solid Zr₃O from the Materials Project"]}, "opposite_growth": {"chemical_potentials_from_elements_at_0_K_eV": {"O": -1.1}, "in_equilibrium_with": ["O₂ gas at 1000 K and 1 bar"], "adds_to_formation_energy_eV": 4.82}, "unpaired_electrons": {"+2": 0, "+1": 1, "0": 0}, "capture_of_a_carrier": {"charge_before": 1, "captures": "hole", "zero_phonon_line_eV": 3.68, "relaxation_energy_eV": 1.26, "mean_phonon_energy_meV": 50, "huang_rhys_factor": 25.2, "classical_barrier_to_nonradiative_capture_eV": 1.15, "emission_peak_if_radiative_eV": 2.41, "emission_width_at_300_K_eV": 0.69}}, "ground_state": {"method": "r²SCAN", "program": "our DFT code", "energy_above_hull_meV_per_atom": 10, "magnetic_order": "none"}, "notes_on_the_results": {"notes": ["The perfect crystal gains by a distortion that a defect or a carrier set off in another calculation, so it is probably unstable at 0 K, and these numbers are for the undistorted form.", "Charges from +2 to 0 were calculated, in a supercell of 60 atoms whose images lie 10.0 Å apart. There, at one mean-value k-point, away from Γ, VASP relaxed eight defect structures with PBEsol, and then, with r²SCAN, the best at each charge that the defect held. A relaxation stops, often at its first step in the second functional, once it is predicted to gain under 4 meV more in the first or 8 meV in the second, and that gain is counted. One that runs out of steps may have up to 50 meV left. The size correction (after Kumagai and Oba) uses a static permittivity of 30 to 52 by axis. Of two sites it is on the one that is lowest at a charge of +2, by 0.03 eV in PBEsol. Its other charges were started only there, and on another site its levels may differ.", "Aligned by the mean electrostatic potential, HSE06's valence-band top lies 0.71 eV below r²SCAN's, and its conduction-band bottom 0.29 eV above r²SCAN's, whose gap is 4.22 eV with the supercell's settings. Unless it is said below, a deep level stays put while those edges move, so its depth changes by that edge's shift.", "At a charge of +2, its 2 nearest Zr (at first 2.09 Å away) move about 0.1 Å outwards. At a charge of +1, with one unpaired electron and 42% of the atoms' spin on two Zr, its 2 nearest Zr (at first 2.09 Å away) move about 0.05 Å outwards. At a charge of 0, its 2 nearest Zr (at first 2.09 Å away) move about 0.05 Å inwards.", "At a charge of +1 the defect can capture a hole from the valence-band top, which frees 3.68 eV. The atoms then move, by 3.3 amu^½ Å in mass-weighted distance, and give 1.26 eV to phonons, so the emission peaks at 2.41 eV. Of that relaxation, 0.44 eV is the correction for the cell's size, mostly for the ions' polarisation beyond it. The motion and its forces are only those within the cell. By the forces that set off that motion, the phonons' mean energy is 50 meV, and so the Huang–Rhys factor is 25. That makes the band 0.59 eV wide at half its height in the cold, and 0.69 eV at 300 K. The two states' parabolas cross 1.2 eV up, which is the classical barrier to capture without light. Any error in HSE06's gap passes into these energies. Stiff modes rule the phonons' mean energy, so the Huang–Rhys factor is a lower bound. The hole is taken from its band's edge, though by this method it first traps itself in this crystal, by 0.56 eV, which would lower the zero-phonon line by as much. In our tests in GaN, this method's emission peaks were 0.15 to 0.9 eV too low.", "No run was made at a negative charge, since the search stops where PBEsol shows no level of the defect's own for more electrons, so such a state isn't ruled out.", "O₂ is taken as no richer than at 1000 K and 1 bar, and all else is at 0 K. With the Fermi level less than 3.48 eV above the valence-band top its energy is below zero, so it would form until it had pushed the Fermi level back.", "HSE06 often makes so wide a gap too narrow, by a few tenths of an eV or, in the widest, by over 2 eV, so levels may lie further from one edge or both than is given, and one just inside the true gap may be missed. The edges' error also passes into the formation energies of charged states, and of those with a shallow or localised carrier.", "The remaining notes are on the crystal's structure and ground state.", "The crystal lies 10 meV per atom above another structure of this formula, a measured one (COD 1528398) in space group Pnma."]}, "run_times": {"this_property": ["Our DFT code, r²SCAN single point (10 atoms, 75 k-points): 4 s on 4 vCPUs (AMD EPYC).", "Our DFT code, HSE06 single point with band energies (10 atoms, 75 k-points, bands at 3 k-points): 31 s on 16 vCPUs (AMD EPYC).", "Our DFT code, r²SCAN single point with band energies (10 atoms, 5×5×5 k-mesh, bands at 4 k-points): 5 s on 4 vCPUs (AMD EPYC).", "Our DFT code, r²SCAN DFPT Γ-point phonons, permittivity and Born charges with their ground state (10 atoms, 75 k-points, further k-points of its own for the field's response): 15 s on 16 vCPUs (AMD EPYC).", "pydefect, finite-size charge corrections, 9 runs: 2 to 3 s each on 4 vCPUs (AMD EPYC), summing to 22 s.", "Its runs, timed or not, include those on the perfect crystal, and any on an element, but not those behind its hull of competing phases."]}}